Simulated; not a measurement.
{"formula": "Be2MnI8", "space_group": "C2/m", "property": "relaxed structure and formation energy", "method": {"name": "r²SCAN+U+rVV10 (U = 1.7 eV on Mn)", "program": "dft", "known_error": "On oxides and halides with a U in our tests, it missed measured formation enthalpies by 0.03 eV per atom and volumes by 2% on average. Its competing phases and elements may have used any of our builds. Put on one zero, their energies agreed within 0.13 meV per atom in nine of ten, but about one magnetic run in fifty ended in another state."}, "notes": ["A learned potential took the relaxation's first steps, and DFT finished it. No distortion of lower symmetry was looked for, except any that an order of spins or orbitals brings, so the crystal may be unstable against one.", "The values with spin–orbit coupling rest on a further run, with no atom moved and the spins started along c. All the others leave it out.", "The hull is built from a list of measured and predicted phases of these elements, in the same method. Most of those were relaxed by a learned potential and then loosely by DFT, which in a few left the potential's cell as it was.", "The energies of the metals with a U, and of O₂, F₂ and Cl₂, each have a shift that is fitted to measured formation enthalpies.", "The states at the Fermi level are averaged over about 0.1 eV.", "A label such as I1 counts that element's sites, in the structure's order.", "The formation energy is relative to hcp Be, Mn's fitted energy and solid I₂.", "Our list of phases has no other structure of this formula, so none was compared.", "r²SCAN+U+rVV10 can choose the wrong magnetic order, or give one to a crystal that really has none."], "caution": "Some of these results are doubtful; see the notes after them.", "values": {"formation_energy_eV_per_atom": -0.475, "energy_above_hull_meV_per_atom": 111, "band_gap_eV": 0.0, "states_at_fermi_level_per_eV_per_atom": 0.43, "unenhanced_sommerfeld_coefficient_mJ_per_K2_per_mol_of_atoms": 1.01, "density_g_per_cm3": 4.79, "volume_Å3_per_atom": 34.28, "magnetic_order": "ferromagnetic", "kind_of_order_is_decided_in_this_method": true, "net_moment_μB_per_formula_unit": 3.0, "formation_energy_with_spin_orbit_eV_per_atom": -0.475, "band_gap_with_spin_orbit_eV": 0.0, "states_at_fermi_level_with_spin_orbit_per_eV_per_atom": 0.49, "dimensions_of_bonding": 1, "is_polar": false, "nearest_neighbours_Å": {"Be–I": 2.37, "Mn–I": 2.77}, "neighbours": {"Be": "4 I (1 at 2.37, 1 at 2.41 and 2 at 2.44 Å) [BeI₄ tetrahedron, angles 103 to 114°]", "Mn": "6 I (4 at 2.77 and 2 at 2.87 Å) [MnI₆ octahedron, angles 87 to 93°]", "I1": "1 Be at 2.41 Å and 1 Mn at 2.87 Å", "I2": "1 Be at 2.37 Å", "I3": "1 Be at 2.44 Å and 1 Mn at 2.77 Å"}, "shortest_distances_of_other_pairs_Å": {"Be–Mn": 3.5}, "lowest_mixture_of_other_formulas": [{"formula": "BeI2", "space_group": "I4_1/acd", "share_of_atoms": 0.545, "formation_energy_eV_per_atom": -0.65, "structure_is_from": "the Materials Project"}, {"formula": "MnI2", "space_group": "P-3m1", "share_of_atoms": 0.273, "formation_energy_eV_per_atom": -0.848, "structure_is_from": "the Materials Project"}, {"formula": "I2", "share_of_atoms": 0.182}], "energy_above_that_mixture_meV_per_atom": 111}, "structure": {"cell": {"a": 14.24, "b": 8.1, "c": 6.54, "beta": 91}, "sites": [["Be", "4i", 0.1664, 0, 0.4011], ["Mn", "2a", 0, 0, 0], ["I", "4i", 0.1696, 0, 0.7691], ["I", "4i", 0.3275, 0, 0.3164], ["I", "8j", 0.0831, 0.2351, 0.252]], "relaxed_in": "r²SCAN+U+rVV10 (U = 1.7 eV on Mn)", "before_relaxation": {"source": "a calculated one from the Alexandria database", "space_group": "C2/m", "cell": {"a": 14.36, "b": 9.439, "c": 6.614, "beta": 94.21}, "sites": [["Be", "4i", 0.1626, 0, 0.421], ["Mn", "2a", 0, 0, 0], ["I", "4i", 0.1614, 0, 0.7878], ["I", "4i", 0.3244, 0, 0.3878], ["I", "8j", 0.0805, 0.1984, 0.2509]]}}, "notes_on_the_results": {"notes": ["The crystal's relaxation moved far from the starting structure.", "Through its 4 I, Be shares an edge with 1 Mn, and a corner with 1 Mn. Through its 6 I, Mn shares edges with 2 Be, and corners with 2 Be.", "The strongest bonds, judged by their lengths, form chains, and the shortest contact between those is I–I at 3.75 Å.", "Occupations of the d shells' natural orbitals, out of 1 for each spin, with U = 1.7 eV on Mn: Mn, majority 1.00 × 3, 0.94, 0.90 and minority 0.20, 0.16, 0.04 × 2, 0.03.", "The electrons with a U may settle in several states, and this is the lowest that a search found in this cell.", "The crystal comes out as a metal with its U, which suits insulators: a U favours moments, and an order of charges or orbitals that would open a gap can be missed."]}, "run_times": {"relaxation_and_ground_state": ["The learned potential PET-OMat, first guess at the structure, which DFT may not use (11 atoms): 14 s on 4 vCPUs (AMD EPYC).", "r²SCAN+U+rVV10 single point, 8 runs (11 atoms, spin-polarised): from 23 s (18 k-points, light settings) to 57 s (24 k-points) on 4 vCPUs (Intel Xeon), summing to 5.0 min.", "r²SCAN+U+rVV10 single point, 16 runs (spin-polarised, light settings): from 8 s (11 atoms, 50 k-points) to 32 s (22 atoms, 30 k-points) on 16 vCPUs, summing to 4.2 min.", "r²SCAN+U+rVV10 search for the lowest filling of the orbitals, 2 runs (11 atoms, 9 k-points, spin-polarised, light settings): 52 to 59 s each on 4 vCPUs (Intel Xeon).", "r²SCAN+U+rVV10 relaxation, 5 runs (spin-polarised): from 34 s (11 atoms, 120 k-points, 5 steps) to 4.5 min (44 atoms, 60 k-points, 6 steps) on 16 vCPUs (Intel Xeon), summing to 9.8 min.", "r²SCAN+U+rVV10 single point with band energies, 2 runs (11 atoms, 240 k-points, spin-polarised): 54 s (bands at 43 k-points) and 68 s (bands at 185 k-points) on 16 vCPUs (Intel Xeon).", "r²SCAN+U+rVV10 single point with density of states (11 atoms, 48 k-points, 384-point k-mesh for the density of states, spin-polarised): 26 s on 16 vCPUs (Intel Xeon).", "r²SCAN+U+rVV10+SOC single point with density of states (11 atoms, 48 k-points, 384-point k-mesh for the density of states): 95 s on 16 vCPUs (Intel Xeon).", "Together these used 5.3 vCPU-hours."]}}